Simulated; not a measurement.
{"formula": "Sr2ZnIn", "space_group": "P4/mmm", "property": "orbital make-up of the electronic states", "method": {"name": "r²SCAN, with Löwdin's projections of the states", "program": "our DFT code", "known_error": "In our tests on 61 crystals, our DFT code and VASP agreed within 0.05 eV on a centre and 1 point on a share nine times in ten, but another choice of orbitals often changes a share by 10 to 60% of itself, and typically moves a centre by 0.1 eV, or by 0.3 for an early metal's d and 0.7 for a metal's p."}, "notes": ["Our DFT code projects the states on free atoms' orbitals, made orthogonal by Löwdin's method, and our own script averages over energy, so counts and shares are approximate.", "A shell's centre is the mean energy of the middle 80% of its filled states, over all its element's atoms, and its marks are the means around their 10% and 90% points. Its count includes its share of the bonds, so a formally empty shell has one too.", "In our tests against measurement (in arXiv:1505.05245 and arXiv:2007.11150), r²SCAN put the d states of Zn and Cd 1.6 to 3.2 eV too high.", "Energies are from the Fermi level, and states are counted down to −17 eV. A shell may have gaps between its marks, so its centre is a mean and needn't be a level. Weight in a distant band can pull a mark far out, and the centre too.", "Densities of states are of both spins, and are converged to about 5%, except beside narrow peaks and in dips. Those at the Fermi level are averaged over about 0.1 eV, so beside a steep edge they take in its tail.", "The rest of the states lies in shells that aren't named, such as most elements' outer s, or in no orbital, as between the atoms. Most metals' empty p shells aren't projected on, so their neighbours' counts and shares take in part of that weight.", "The empty d shell of Sr is projected on for the shares, and not for the counts.", "The d shell of Sr is wide enough to take in part of the neighbours' states, so its weight at the Fermi level can be too high.", "These states are calculated without spin–orbit coupling, which would split In 5p."], "values": {"filled_shells": {"Zn 3d": {"electrons_per_atom": 10.0, "centre_eV": -7.17, "lower_mark_eV": -7.2, "upper_mark_eV": -7.1}, "In 5s": {"electrons_per_atom": 1.7, "centre_eV": -5.08, "lower_mark_eV": -6.1, "upper_mark_eV": -3.0}, "In 5p": {"electrons_per_atom": 3.2, "centre_eV": -1.0, "lower_mark_eV": -2.9, "upper_mark_eV": -0.3}}, "states_at_the_fermi_level_per_eV_per_atom": 0.4, "mean_states_per_eV_per_atom_in_ranges_from_the_fermi_level": {"−1.5 to 0 eV": 0.69, "−0.3 to 0 eV": 0.56, "0 to 0.3 eV": 0.38, "0 to 1.5 eV": 0.51}, "shares_at_the_fermi_level_percent": {"Sr 4d": 40, "In 5p": 34, "In 5s": 2, "the rest": 24}, "states_at_the_fermi_level_per_eV_per_atom_of_its_element": {"Sr 4d": 0.33, "Zn 3d": 0.003, "In 5s": 0.027, "In 5p": 0.55}}, "structure": {"cell": {"a": 5.695, "c": 3.91}, "sites": [["Sr", "2e", 0, 0.5, 0.5], ["Zn", "1a", 0, 0, 0], ["In", "1c", 0.5, 0.5, 0]], "relaxed_in": "r²SCAN", "starting_structure": "a calculated one from the Alexandria database"}, "ground_state": {"method": "r²SCAN", "program": "our DFT code", "energy_above_hull_meV_per_atom": 38, "magnetic_order": "none"}, "notes_on_the_results": {"notes": ["Within 1.5 eV of the Fermi level the density of states, per eV and atom and averaged over about 0.1 eV, is highest (0.96) at −0.85 eV. It stays above half of that from −1.23 to −0.12 eV. Within 1.5 eV of the Fermi level it is lowest (0.35) at +0.05 eV."]}, "run_times": {"this_property": ["Our DFT code, r²SCAN single point with density of states, 2 runs (4 atoms, 324 k-points, 2,448-point k-mesh for the density of states): 25 to 32 s each on 4 vCPUs (AMD EPYC).", "Of these, the runs added for the analysis of the shells (methods run: r²SCAN) used 1.7 vCPU-minutes.", "Of these, the runs added for the analysis of the Fermi level (methods run: r²SCAN) used 2.1 vCPU-minutes.", "A calculation may also rest on runs that weren't added for it."]}}